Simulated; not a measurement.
{"formula": "NaEu(SO4)2", "space_group": "P2_1/m", "property": "refractive index and optical absorption", "method": {"name": "r²SCAN by independent particles, moved to HSE06's gap, without excitons, local fields, phonons or spin–orbit coupling", "program": "dft", "known_error": "We have no test on magnets, and in our tests on 54 other crystals with direct gaps over 1.2 eV, it missed the refractive index measured below the gap by 3% on average."}, "notes": ["Spin–orbit coupling, which is left out, splits a partly filled f shell, and may change the gap and this spectrum markedly.", "The onsets share the error of HSE06's gap. We have no test on trivalent europium, whose empty 4f level may set the gap, and in our tests on three chalcogenides of divalent europium, whose gaps start from 4f levels, HSE06 was 1 to 1.5 eV narrower than the measured gap.", "Coordinates of k are in the reciprocal axes of the conventional cell.", "The remaining notes are on the crystal's structure and ground state.", "r²SCAN puts Eu's filled 4f levels too high, which narrows the gap of a compound of divalent Eu or closes it, and its volume can be 5% too small. It also binds trivalent Eu too weakly, by about 0.6 eV for each Eu atom beyond its usual error, in our test against measurement.", "Beside the open 4f shell of trivalent Ce, Eu or Yb, the gap in r²SCAN usually opens at the 4f levels, and was 4 to 8 times too narrow in our tests on five oxides.", "r²SCAN can choose the wrong magnetic order, or give one to a crystal that really has none."], "caution": "The crystal's structure or ground state is in some doubt; see the notes after the results.", "values": {"refractive_index_at_long_wavelengths": 1.69, "electronic_permittivity": 2.85, "refractive_index_at_589_nm": 1.78, "refractive_index_at_589_nm_by_polarisation": {"nearly perpendicular to the ac plane": 1.67, "at 40° from c": 1.77, "at 47° from a": 1.88}, "birefringence_at_long_wavelengths": 0.133, "birefringence_at_589_nm": 0.209, "abbe_number": null, "onset_of_direct_absorption_at_1_per_μm_eV": 2.61, "onset_above_band_gap_eV": 0.05, "onset_of_direct_absorption_at_10_per_μm_eV": 2.68, "direct_absorption_at_589_nm_per_μm": 0, "efficiency_of_an_ideal_solar_cell_0.5_μm_thick_by_direct_absorption_percent": 10.2}, "structure": {"cell": {"a": 4.73, "b": 7.016, "c": 9.519, "beta": 96.96}, "sites": [["Na", "2e", 0.1439, 0.25, 0.3359], ["Eu", "2e", 0.1502, 0.25, 0.8172], ["S", "2e", 0.6437, 0.25, 0.0734], ["S", "2e", 0.6667, 0.25, 0.5794], ["O", "2e", 0.3318, 0.25, 0.0734], ["O", "2e", 0.3653, 0.25, 0.608], ["O", "2e", 0.6776, 0.25, 0.4279], ["O", "2e", 0.6938, 0.25, 0.9205], ["O", "4f", 0.1832, 0.5826, 0.3489], ["O", "4f", 0.2252, 0.5801, 0.8557]], "relaxed_in": "r²SCAN", "starting_structure": "a guess, made by putting other elements into another crystal's structure, and relaxing or resizing it with learned potentials"}, "ground_state": {"method": "r²SCAN", "program": "dft", "energy_above_hull_meV_per_atom": 0, "magnetic_order": "ferromagnetic", "kind_of_order_is_decided_in_this_method": false}, "notes_on_the_results": {"notes": ["Every transition is moved up by 2.11 eV, which makes the least direct gap 2.61 eV, as in HSE06. The band gap in HSE06 is 2.57 eV, and without phonons nothing is absorbed between the two.", "The transition across r²SCAN's least direct gap, at a point near k = (0.45, 0.08, −0.21), is forbidden or nearly so: its Kane energy 2|p|²/m is under 0.01 eV. No transition at that point up to 3.0 eV higher has a mean Kane energy of 1 eV. But absorption is strong just above that gap, so the transition across the least direct gap doesn't describe the edge.", "The polarisations' onsets lie close together: their spread, from where one reaches 1 per μm to where all do, is 0.01 eV.", "Up to 10 eV, the mean ε₂, smoothed by 0.1 eV, has peaks of 1.3 at 2.8 eV, 1.4 at 3.2 eV and 0.70 at 8.7 eV.", "The mean index rises by 0.2206 from 656 to 486 nm, for an Abbe number of 3.5, which doesn't count, since the crystal absorbs at or near those wavelengths.", "Sunlight (AM1.5G) offers 5.4 mA/cm² above the band gap of 2.57 eV, of which a film 500 nm thick on a mirror, with no reflection at its front, absorbs 4.9. With only the radiative loss of a perfect absorber with that gap, a film's efficiency would be 10.2%. That is as uncertain as the absorption near the edge.", "The shift exceeds the gap that it corrects, so the strength of the absorption near the edge is uncertain. Where that absorption is strong, the index is uncertain too, even at long wavelengths. In a magnet one shift for all transitions is crude, and those within an ion's own shell, which colour many such crystals, are missing. Its magnetic order, with its orbitals, has less symmetry than the given structure, and so adds to any difference between polarisations. Domains, or warmth, would average that part out. Local fields, which are strong in a molecule or a molecular ion, would lower the index most along its bonds, and can halve the birefringence. r²SCAN misplaces the f levels of Eu, so the transitions from or to them are unreliable.", "The remaining notes are on the crystal's structure and ground state.", "Its Eu has a moment of about 6 μB, which marks it as trivalent, or nearly so. The real trivalent ion has no moment in its ground state, since its orbital moment, which is left out here, cancels its spin. r²SCAN also puts its one empty majority-spin 4f level at or just above the Fermi level, which closes any real gap or makes it far too narrow.", "The magnetic order is undecided, since the lowest states are too close to rank with confidence.", "A distortion to a lower symmetry shifts atoms by up to 0.04 Å, which is averaged out in the structure that is given."]}, "run_times": {"this_property": ["HSE06 single point with band energies (24 atoms, 30 k-points, bands at 10 k-points, spin-polarised): 2.2 min on 16 vCPUs (Intel Xeon).", "r²SCAN single point with independent-particle optics (24 atoms, 126 k-points, 63-point k-mesh for the optics, 185 bands, k·p interpolation between the k-points, spin-polarised): 2.9 min on 16 vCPUs (Intel Xeon).", "r²SCAN single point with independent-particle optics (24 atoms, 126 k-points, 1 k-point for the optics, 55 empty bands, spin-polarised): 12 min on 16 vCPUs (Intel Xeon).", "Together these used 4.6 vCPU-hours."]}}